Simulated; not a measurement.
{"formula": "V3GaAl", "space_group": "C2/m", "property": "altermagnetism and spin splitting", "method": {"name": "r²SCAN", "program": "dft", "known_error": "Its classing of a given order agreed with a second analysis for all 137 antiferromagnets in our tests, so it is as sure as the calculated order and structure."}, "notes": ["In the calculated order, spins are opposed in all of the V3–V3 pairs at 2.53 Å and in all of the V1–V3 pairs at 2.62 Å. An element's sites are numbered as they come in the structure. The real crystal's pattern can be another.", "The remaining notes are on the crystal's structure and ground state.", "r²SCAN can give a metal moments that are too large, or that the real one lacks, and can choose the wrong order.", "r²SCAN's large moments on V made several metals' volumes over 5% too large in our tests."], "structure": {"cell": {"a": 12.328, "b": 4.46, "c": 5.312, "beta": 100.33}, "sites": [["V", "4i", 0.0051, 0, 0.2555], ["V", "4i", 0.2051, 0, 0.5734], ["V", "4i", 0.4049, 0, 0.8624], ["Ga", "4i", 0.4026, 0, 0.3691], ["Al", "4i", 0.2009, 0, 0.0766]], "relaxed_in": "r²SCAN", "starting_structure": "a calculated one from the Alexandria database"}, "values": {"is_altermagnet": false, "largest_spin_moment_within_a_sphere_μB": 1.54}, "ground_state": {"method": "r²SCAN", "program": "dft", "energy_above_hull_meV_per_atom": 53, "magnetic_order": "antiferromagnetic"}, "notes_on_the_results": {"notes": ["It isn't an altermagnet, since a translation takes one spin's atoms to the other's, which makes the two spins' bands the same at every k-point. None of the orders that were searched is one."]}}